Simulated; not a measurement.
{"formula": "BaTaTeO6", "space_group": "P-31c", "property": "optical response and colour of a metal", "method": {"name": "r²SCAN", "program": "dft", "known_error": "In our tests on 21 metals, its reflectance near 633 nm missed the measured one by 4 percentage points in the median, but by 19 to 28 in copper, TiN and AuAl₂, and in an earlier test by 38 in VN."}, "notes": ["The spectrum is that of independent particles, without local fields or spin–orbit coupling. The free electrons' damping isn't calculated, but taken as 0.1 eV. The transitions between bands are smeared by 0.1 eV, and their lifetimes, which would smooth peaks and dips, are left out.", "A reflectance is a flat surface's at normal incidence, and the colour is that of its mirror reflection in daylight. They and ε are means over polarisations. The film is free-standing and has that mean ε, and the sunlight is AM1.5G. The sphere is far smaller than the wavelength, and a value for a range is a mean over photon energy.", "The lowest plasmon is taken as the first energy at which ε₁ rises through zero with an ε₂ under 2, or under 5 if that zero is sharp. The strongest peak of energy loss can lie far higher."], "caution": "The crystal's structure or ground state is in some doubt; see the notes after the results.", "structure": {"cell": {"a": 5.446, "c": 11.331}, "sites": [["Ba", "2b", 0, 0, 0], ["Ta", "2c", "1/3", "2/3", 0.25], ["Te", "2d", "2/3", "1/3", 0.25], ["O", "12i", 0.0046, 0.399, 0.15]], "relaxed_in": "r²SCAN", "starting_structure": "a calculated one from the Alexandria database"}, "values": {"unscreened_plasma_energy_of_free_electrons_eV": 1.78, "least_unscreened_plasma_energy_over_polarisations_eV": 0.27, "polarisation_of_plasmon_and_onset": "across c", "lowest_plasmon_eV": 0.97, "interband_onset_eV": 2.31, "width_of_clear_window_above_plasmon_eV": 1.34, "reflectance_percent": {"450 nm": 21, "550 nm": 18, "633 nm": 13, "650 nm": 13}, "permittivity_at_633_nm": {"ε1": 4.6, "ε2": 0.04}, "interband_ε2": {"0.5 eV": 0.0, "0.75 eV": 0.0, "1 eV": 0.0, "1.25 eV": 0.0, "1.5 eV": 0.0, "2 eV": 0.0, "3 eV": 2.2, "5 eV": 0.95}, "colour_CIELAB": {"L*": 49, "a*": -7, "b*": -7, "C*": 10}, "sunlight_absorbed_by_an_opaque_piece_percent": 82, "daylight_through_a_10_nm_film_percent": 87, "width_of_hyperbolic_range_eV": 0.61, "absorption_of_a_small_sphere_in_water_um2_per_um3": {"400 to 700 nm": 6.9, "700 to 1350 nm": 0.88}, "mean_interband_ε2_from_800_to_2500_nm": 0.0}, "ground_state": {"method": "r²SCAN", "program": "dft", "energy_above_hull_meV_per_atom": 133, "magnetic_order": "none"}, "notes_on_the_results": {"notes": ["The free electrons' plasma energy is 1.78 eV (2.2 across c and 0.3 along c). The plasmon is given for light polarised across c, where the crystal conducts best. With the transitions between bands, the lowest plasmon lies at 0.97 eV, where that polarisation's ε₁ rises through zero and ε₂, with the free electrons' part, is 0.51. By axis, the lowest plasmons are: 0.97 eV across c and none under 8 eV along c.", "Up to 8 eV, the mean ε₂ of the transitions between bands has local peaks of 3.9 at 2.7 eV, 1.7 at 4.2 eV, 1.9 at 4.8 eV and 3.8 at 6.3 eV. For light polarised across c, the ε₂ of the transitions between bands first reaches 1 at 2.31 eV. It stays under 1 from the plasmon up to 2.31 eV, which is a clear window of 1.34 eV.", "At 633 nm, depending on the polarisation, it reflects 14% across c and 11% along c, a contrast of 3 points.", "Between 0.5 and 5 eV, a small sphere of it in water absorbs with its most prominent peak at 0.75 eV, where its cross-section for each volume is 48 μm² per μm³ and ε is −3.4 + 1.1i for the polarisation that absorbs most. The sphere's plasmon needs ε₁ near −3.5 and a small ε₂.", "From 0.3 eV, the lowest energy that is looked at, to 0.91 eV the crystal is hyperbolic: ε₁ is negative for one polarisation and positive for another, and in both larger in size than ε₂. The loss matters least at 0.56 eV, where ε is −9.7 + 2.6i across c and 3.7 + 0.04i along c. Its upper end is set by the negative ε₁, and just beyond it ε is −0.56 + 0.60i across c.", "The remaining notes are on the crystal's structure and ground state.", "By the formula's charges, its Te has a partly filled s shell, so in the real crystal those ions may split into two valences and open a gap. In our tests BaBiO₃, SrBiO₃ and BiO₂ were metals with one Bi site, but had gaps in lower forms with two."]}, "run_times": {"this_property": ["r²SCAN single point with independent-particle optics (18 atoms, 256 k-points, 183 bands, k·p interpolation between the k-points): 64 s on 4 vCPUs (AMD EPYC)."]}}